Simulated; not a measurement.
{"formula": "Ca2NiRuO6", "space_group": "C2/m", "property": "relaxed structure and formation energy", "method": {"name": "r²SCAN+U (U = 2.4 eV on Ni)", "program": "dft", "known_error": "On oxides and halides with a U in our tests, it missed measured formation enthalpies by 0.03 eV per atom and volumes by 1% on average. Its competing phases and elements may have used any of our builds. Put on one zero, their energies agreed within 0.13 meV per atom in nine of ten, but about one magnetic run in fifty ended in another state."}, "notes": ["The hull is built from a list of measured and predicted phases of these elements, in the same method. Most of those were relaxed by a learned potential and then loosely by DFT, which in a few left the potential's cell as it was.", "The energies of the metals with a U, and of O₂, F₂ and Cl₂, each have a shift that is fitted to measured formation enthalpies.", "The states at the Fermi level are averaged over about 0.1 eV.", "A label such as O1 counts that element's sites, in the structure's order.", "The formation energy is relative to fcc Ca, Ni's fitted energy, hcp Ru and O₂'s fitted energy.", "Our list of phases has no other structure of this formula, so none was compared.", "The calculation leaves out spin–orbit coupling, which is strong on Ru, and can change or remove the moments, and with them the order and any gap.", "r²SCAN+U can choose the wrong magnetic order, or give one to a crystal that really has none."], "caution": "Some of these results are doubtful; see the notes after them.", "structure": {"cell": {"a": 9.35, "b": 5.411, "c": 5.467, "beta": 125.38}, "sites": [["Ca", "4i", 0.2502, 0, 0.7348], ["Ni", "2a", 0, 0, 0], ["Ru", "2d", 0, 0.5, 0.5], ["O", "4i", 0.2599, 0, 0.1654], ["O", "8j", 0.0533, 0.2541, 0.3112]], "relaxed_in": "r²SCAN+U (U = 2.4 eV on Ni)", "before_relaxation": {"source": "a calculated one from the Alexandria database", "space_group": "C2/m", "cell": {"a": 9.457, "b": 5.489, "c": 5.522, "beta": 125.13}, "sites": [["Ca", "4i", 0.2499, 0, 0.7316], ["Ni", "2a", 0, 0, 0], ["Ru", "2d", 0, 0.5, 0.5], ["O", "4i", 0.2605, 0, 0.1618], ["O", "8j", 0.0552, 0.2538, 0.3135]]}}, "values": {"formation_energy_eV_per_atom": -2.065, "energy_above_hull_meV_per_atom": 21, "band_gap_eV": 0.0, "states_at_fermi_level_per_eV_per_atom": 0.47, "unenhanced_sommerfeld_coefficient_mJ_per_K2_per_mol_of_atoms": 1.11, "density_g_per_cm3": 4.95, "volume_Å3_per_atom": 11.28, "magnetic_order": "ferromagnetic", "kind_of_order_is_decided_in_this_method": false, "net_moment_μB_per_formula_unit": 4.0, "dimensions_of_bonding": 3, "is_polar": false, "nearest_neighbours_Å": {"Ru–O": 1.91, "Ni–O": 2.01, "Ca–O": 2.3}, "neighbours": {"Ca": "11 O (5 at 2.30 to 2.40 and 6 at 2.77 to 3.06 Å) [1 more O at 3.17 Å]", "Ni": "6 O (4 at 2.01 and 2 at 2.04 Å) [NiO₆ octahedron, angles 86 to 94°]", "Ru": "6 O (2 at 1.91 and 4 at 1.92 Å) [RuO₆ octahedron]", "O1": "1 Ru at 1.91 Å, 1 Ni at 2.04 Å (Ru–O–Ni 150°) and 3 Ca (1 at 2.30 and 2 at 2.77 Å)", "O2": "1 Ru at 1.92 Å, 1 Ni at 2.01 Å (Ru–O–Ni 156°) and 4 Ca (2 at 2.39 to 2.40 and 2 at 3.03 to 3.06 Å)"}, "shortest_distances_of_other_pairs_Å": {"Ca–Ru": 3.25, "Ca–Ni": 3.28, "Ca–Ca": 3.73, "Ni–Ru": 3.81}, "lowest_mixture_of_other_formulas": [{"formula": "Ca4Ru2O9", "space_group": "P2_1/c", "share_of_atoms": 0.75, "formation_energy_eV_per_atom": -2.449, "structure_is_by_analogy": true}, {"formula": "Ni7O8", "space_group": "Fm-3m", "share_of_atoms": 0.214, "formation_energy_eV_per_atom": -1.166, "structure_is_from": "our own calculations"}, {"formula": "O2", "share_of_atoms": 0.036}], "energy_above_that_mixture_meV_per_atom": 21}, "notes_on_the_results": {"notes": ["A learned potential took the relaxation's first steps, and DFT finished it. Its relaxation looked for no distortion of lower symmetry, except any that an order of spins or orbitals brings. A separate calculation of its harmonic phonons, in the same method, gave an imaginary mode. That may mean that the crystal would distort at 0 K, but in a metal or a magnet it can also be only an error of that calculation. These values are for the structure as given.", "Through its 11 O, Ca shares faces with 4 Ca, 3 Ni and 3 Ru, edges with 2 Ca, 1 Ni and 1 Ru, and corners with 10 Ca. Through its 6 O, Ni shares faces with 6 Ca, edges with 2 Ca, and corners with 6 Ru. Through its 6 O, Ru shares faces with 6 Ca, edges with 2 Ca, and corners with 6 Ni.", "The relaxed crystal is itself among the listed phases, one from Alexandria.", "The magnetic order is undecided, since the lowest states are too close to rank with confidence.", "Occupations of the d shells' natural orbitals, out of 1 for each spin, with U = 2.4 eV on Ni: Ni, majority 1.00 × 2, 0.99, 0.98, 0.96 and minority 0.99, 0.98 × 2, 0.16, 0.15.", "The electrons with a U may settle in several states, and this is the lowest that a search found in this cell.", "The crystal comes out as a metal with its U, which suits insulators: a U favours moments, and an order of charges or orbitals that would open a gap can be missed."]}, "run_times": {"relaxation_and_ground_state": ["The learned potential PET-OMat, first guess at the structure, which DFT may not use (10 atoms): 7 s on 4 vCPUs (Intel Xeon).", "r²SCAN+U single point, 7 runs (10 atoms): from 7 s (48 k-points, spin-polarised, light settings) to 17 s (6×6×6 k-mesh, spin-polarised, light settings) on 4 vCPUs (AMD EPYC), summing to 75 s.", "r²SCAN+U single point, 13 runs (spin-polarised): from 9 s (10 atoms, 384 k-points, light settings) to 47 s (20 atoms, 405 k-points) on 16 vCPUs, summing to 3.8 min.", "r²SCAN+U search for the lowest filling of the orbitals, 2 runs (10 atoms, 3×3×3 k-mesh, spin-polarised, light settings): 8 to 23 s each on 4 vCPUs (AMD EPYC).", "r²SCAN+U relaxation, 3 runs (spin-polarised): from 13 s (10 atoms, 7×7×7 k-mesh, 5 steps) to 62 s (20 atoms, 192 k-points, 6 steps) on 16 vCPUs (AMD EPYC), summing to 96 s.", "r²SCAN+U single point with band energies, 2 runs (10 atoms, 810 k-points, spin-polarised): 17 s (bands at 37 k-points) and 31 s (bands at 476 k-points) on 16 vCPUs (AMD EPYC).", "Together these used 1.8 vCPU-hours."]}}